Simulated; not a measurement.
{"formula": "Cs2Zn3NpF12", "space_group": "R-3m", "property": "magnetic ordering temperature, exchange couplings and magnons", "method": {"name": "r²SCAN+U (U = 1 eV on Np) fit to collinear orders' energies, with a classical Monte Carlo", "program": "The DFT code and UppASD 6.0.2", "known_error": "Our tests had too few crystals with such spins to give its error."}, "notes": ["These values belong to the calculated collinear order, which may well not be the real one, and another order would have others.", "The couplings are from the energies of collinear orders, with the relaxed crystal held. 6 runs were made, in cells of up to 36 atoms. The k-meshes have 18 to 25 points.", "The remaining notes are on the crystal's structure and ground state.", "The ground state's moments on neptunium are the spins alone, without the orbital moments that spin–orbit coupling brings. The real moments on neptunium, and their order, may be quite different, or they may vanish.", "r²SCAN+U can choose the wrong magnetic order, or give one to a crystal that really has none."], "caution": "Some of these results are doubtful; see the notes after them.", "values": {"curie_temperature_K": null}, "structure": {"cell": {"a": 7.476, "c": 19.397}, "sites": [["Cs", "6c", 0, 0, 0.4009], ["Zn", "9d", 0.5, 0, 0.5], ["Np", "3a", 0, 0, 0], ["F", "18h", 0.1297, 0.8703, 0.1727], ["F", "18h", 0.1452, 0.8548, 0.9434]], "relaxed_in": "r²SCAN+U (U = 1 eV on Np)", "starting_structure": "a calculated one from the Alexandria database"}, "ground_state": {"method": "r²SCAN+U", "program": "dft", "energy_above_hull_meV_per_atom": 29, "magnetic_order": "ferromagnetic", "kind_of_order_is_decided_in_this_method": false}, "notes_on_the_results": {"notes": ["Because of the f moments of Np, none of the figures below is given as a value.", "They are fitted to E = −Σ J e·e over pairs of unit vectors, so a positive J favours parallel spins. There are 2 couplings, out to 7.8 Å, which take in those of longer bonds. The fit misses the energies by 0.00 meV per spin, where those energies span 0.00 meV per spin. The spins are Np 3.0 μB, by the orders' net moments. Spin–orbit coupling is left out, and the functional describes the f moments of Np badly, so what follows may be far from the truth.", "No coupling reaches 0.01 meV, so its spins are as good as free, and there are no values.", "The remaining notes are on the crystal's structure and ground state.", "The magnetic order is undecided, since the lowest states are too close to rank with confidence. The spins lie 7.5 Å or more apart and hardly couple, so they would be paramagnetic at all but the lowest temperatures."]}, "run_times": {"this_property": ["r²SCAN+U single point, 6 runs (36 atoms, spin-polarised): from 19 s (25 k-points) to 76 s (18 k-points) on 16 vCPUs (Intel Xeon), summing to 3.9 min."]}}